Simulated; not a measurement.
{"formula": "Nb4Al2CN", "space_group": "P-3m1", "property": "relaxed structure and formation energy", "method": {"name": "r²SCAN", "program": "dft", "known_error": "On alloys and other crystals with few anions or none in our tests, it missed measured formation enthalpies by 0.05 eV per atom and volumes by 1.5% on average."}, "notes": ["A learned potential took the relaxation's first steps, and DFT finished it. No distortion of lower symmetry was looked for, except any that an order of spins or orbitals brings, so the crystal may be unstable against one.", "The hull is built from a list of measured and predicted phases of these elements, in the same method. Most of those were relaxed by a learned potential and then loosely by DFT, which in a few left the potential's cell as it was.", "In our tests the cohesive energies of 22 transition metals missed by 0.4 eV per atom on average, and a compound carries its elements' errors in proportion.", "The states at the Fermi level are averaged over about 0.1 eV.", "A label such as Nb1 counts that element's sites, in the structure's order.", "The formation energy is relative to bcc Nb, fcc Al, graphite and N₂ molecules.", "Our list of phases has no other structure of this formula, so none was compared."], "values": {"formation_energy_eV_per_atom": -0.7, "energy_above_hull_meV_per_atom": 82, "cohesive_energy_eV_per_atom": 6.36, "band_gap_eV": 0.0, "states_at_fermi_level_per_eV_per_atom": 0.29, "unenhanced_sommerfeld_coefficient_mJ_per_K2_per_mol_of_atoms": 0.68, "density_g_per_cm3": 6.58, "volume_Å3_per_atom": 14.25, "magnetic_order": "none", "dimensions_of_bonding": 3, "is_polar": false, "nearest_neighbours_Å": {"Nb–C": 2.17, "Nb–N": 2.21, "Nb–Al": 2.84}, "neighbours": {"Nb1": "3 C at 2.17 Å, 3 Al at 2.87 Å and 9 Nb (6 at 3.04 and 3 at 3.09 Å)", "Nb2": "3 N at 2.21 Å, 3 Al at 2.84 Å and 9 Nb (6 at 3.04 and 3 at 3.20 Å)", "Al": "6 Nb (3 at 2.84 and 3 at 2.87 Å) and 6 Al at 3.04 Å [anticuboctahedron]", "C": "6 Nb at 2.17 Å [CNb₆ octahedron]", "N": "6 Nb at 2.21 Å [NNb₆ octahedron]"}, "lowest_mixture_of_other_formulas": [{"formula": "Nb3Al2N", "space_group": "P4_132", "share_of_atoms": 0.679, "formation_energy_eV_per_atom": -0.796, "structure_is_from": "the Materials Project"}, {"formula": "Nb6C5", "space_group": "C2/m", "share_of_atoms": 0.262, "formation_energy_eV_per_atom": -0.699, "structure_is_from": "the Materials Project"}, {"formula": "Nb3Al2C", "space_group": "P4_132", "share_of_atoms": 0.036, "formation_energy_eV_per_atom": -0.555, "structure_is_from": "the Materials Project"}, {"formula": "AlN", "space_group": "P6_3mc", "share_of_atoms": 0.024, "formation_energy_eV_per_atom": -1.631, "structure_is_from": "the Materials Project"}], "energy_above_that_mixture_meV_per_atom": 82}, "structure": {"cell": {"a": 3.045, "c": 14.195}, "sites": [["Nb", "2d", "1/3", "2/3", 0.0894], ["Nb", "2d", "1/3", "2/3", 0.4059], ["Al", "2d", "1/3", "2/3", 0.751], ["C", "1a", 0, 0, 0], ["N", "1b", 0, 0, 0.5]], "relaxed_in": "r²SCAN", "before_relaxation": {"source": "a calculated one from the Open Quantum Materials Database", "space_group": "P-3m1", "cell": {"a": 3.08, "c": 14.074}, "sites": [["Nb", "2d", "1/3", "2/3", 0.0905], ["Nb", "2d", "1/3", "2/3", 0.407], ["Al", "2d", "1/3", "2/3", 0.7501], ["C", "1a", 0, 0, 0], ["N", "1b", 0, 0, 0.5]]}}, "notes_on_the_results": {"notes": ["No lower state came from starting with parallel spins."]}, "run_times": {"relaxation_and_ground_state": ["The learned potential PET-MAD, first guess at the structure, which DFT may not use (8 atoms): 13 s on 4 vCPUs (AMD EPYC).", "r²SCAN single point, 5 runs (8 atoms): from 5 s (288 k-points, light settings) to 22 s (288 k-points, spin-polarised, light settings) on 4 vCPUs (AMD EPYC), summing to 52 s.", "r²SCAN relaxation (8 atoms, 432 k-points, 6 steps): 15 s on 16 vCPUs (AMD EPYC).", "r²SCAN single point with band energies (8 atoms, 441 k-points, bands at 230 k-points): 5 s on 16 vCPUs (AMD EPYC).", "Together these used 9.7 vCPU-minutes."]}}